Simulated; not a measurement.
{"formula": "FeCr2S4", "space_group": "Fd-3m", "property": "sound speeds, the Debye temperature, and rough estimates of the thermal conductivity", "method": {"name": "Christoffel's equation for sound, starting from the crystal as relaxed in rVV10", "program": "VASP 6.6.1", "run_in": "rVV10", "by_quantity": ["Debye temperature, longitudinal speed of sound, transverse speed of sound: rVV10, from the elastic constants"], "in_general": "The elastic constants, from strained cells in the ground state's own method, give the speeds and the Debye temperature. Cahill's model gives the conductivity of a glass, and Slack's formula a rough one for the crystal, with no scattering calculated and the anharmonicity guessed from Poisson's ratio. In our test on 51 measured crystals, with r²SCAN's elastic constants, Slack's was typically off by a factor of 2.6, either way. The ground state's own program gives the stresses. Our own scripts fit the elastic constants to them, and apply the published formulas.", "caveats": ["The ground state's runs didn't search the filling of the open d or f shell, so a state of lower energy, perhaps with a gap, may have been missed."]}, "structure": {"origin_choice": 2, "cell": {"a": 9.948}, "sites": [["Fe", "8a", 0.125, 0.125, 0.125], ["Cr", "16d", 0.5, 0.5, 0.5], ["S", "32e", 0.2576, 0.2576, 0.2576]], "relaxed_in": "rVV10", "starting_structure": "a measured one from the Crystallography Open Database"}, "values": {"longitudinal_sound_speed_of_a_polycrystal_in_km/s": 5.97, "shear_sound_speed_of_a_polycrystal_in_km/s": 3.23, "Debye_mean_of_the_sound_speeds_in_km/s": 3.6, "highest_sound_speed_in_any_direction_in_km/s": 6.06, "lowest_sound_speed_in_any_direction_in_km/s": 3.07, "acoustic_impedance_of_a_polycrystal_in_MRayl": 23.2, "Debye_temperature_from_the_elastic_constants_in_K": 413, "least_lattice_thermal_conductivity_at_300_K_by_Cahill's_model_in_W/(m_K)": 0.9, "lattice_thermal_conductivity_at_300_K_by_Slack's_formula_in_W/(m_K)": null}, "notes_on_the_results": {"notes": ["Sound, from the elastic constants by VASP's rVV10: in a polycrystal 5.97 km/s lengthwise and 3.23 in shear, from a bulk modulus of 84.6 GPa, a shear modulus of 40.6 GPa and a density of 3.89 g/cm³. Its acoustic impedance is 23.2 MRayl.", "The three waves' speeds in km/s are 5.86, 3.35 and 3.35 along a. Over all directions they range from 3.07 to 6.06.", "Debye temperature: 413 K, from a mean speed of 3.60 km/s, which is over the single crystal's directions and weights the slowest waves most.", "Cahill's model gives 0.90 W/(m K) at 300 K for the conductivity that its lattice would have as a glass, which is roughly the least that it could have.", "In rVV10 it is a metal, whose electrons carry and scatter heat, so Slack's estimate is left out."]}, "run_times": {"this_calculation": ["The learned potential PET-OMat, finite-difference Hessian to precondition DFT's relaxation, 3 runs (14 atoms): 9 to 10 s each on 4 vCPUs (AMD EPYC), summing to 28 s.", "VASP, rVV10 relaxation in a fixed cell for the elastic constants, 3 runs (14 atoms, 8×8×8 k-mesh, spin-polarised): from 8.6 min (2 steps) to 44 min (4 steps) on 16 vCPUs (AMD EPYC), summing to 84 min.", "Together these used 23 vCPU-hours."]}}